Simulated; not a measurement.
{"formula": "CaIrO3", "space_group": "R-3c", "property": "magnetic ground state among collinear orders", "method": {"name": "r²SCAN", "program": "The DFT code, and the DFT code for spin–orbit coupling, in r²SCAN's locally collinear form", "known_error": "On oxides and halides that come out as metals without a U in our tests, it told rightly whether a magnet has a net moment or is an antiferromagnet in 25 of 44, and gave moments to 32 of 38 that have no magnetic order. Its competing phases and elements may have used any of our builds. Put on one zero, their energies agreed within 0.13 meV per atom in nine of ten, but about one magnetic run in fifty ended in another state."}, "notes": ["The moments are spins alone, and a site's is that within a sphere whose radius is about 0.4 of its atom's shortest bond. That holds only a third to three quarters of a 4d or 5d ion's spin.", "The values with spin–orbit coupling rest on a further run, with no atom moved and the spins started along c. All the others leave it out.", "Without a U, r²SCAN can turn an insulating oxide or halide with moments into a metal.", "The magnetic orders were compared without spin–orbit coupling, which is strong on Ir, and can change which is lowest.", "r²SCAN can give a metal moments that are too large, or that the real one lacks, and can choose the wrong order."], "caution": "Some of these results are doubtful; see the notes after them.", "values": {"magnetic_order": "ferromagnetic", "kind_of_order_is_decided_in_this_method": true, "net_moment_μB_per_formula_unit": 1.0, "magnetisation_T": 0.2, "site_moments_μB": {"Ir": 0.47, "O": 0.11}, "spin_polarisation_at_fermi_level_percent": -97, "whole_band_gap_of_the_insulating_spin_eV": 1.58, "with_spin_orbit": {"sizes_of_spin_moments_μB": {"Ir": 0.25}, "net_spin_moment_μB_per_formula_unit": 0.54}, "without_it_on_the_same_k_points": {"sizes_of_spin_moments_μB": {"Ir": 0.47}, "net_spin_moment_μB_per_formula_unit": 1.0}, "list_of_orders": [{"order": "parallel spins", "energy_meV_per_magnetic_atom": 0}, {"order": "spins opposed in 1/6 of the Ir–Ir pairs at 3.86 Å and 1/3 at 5.34 Å", "energy_meV_per_magnetic_atom": 13.0}, {"order": "spins opposed in 1/3 of the Ir–Ir pairs at 3.86 Å and 2/3 at 5.34 Å (0.4 μB on Ir)", "energy_meV_per_magnetic_atom": 33}, {"order": "spins opposed in half of the Ir–Ir pairs at 3.86 Å and 1/3 at 5.34 Å (0.3 μB on Ir)", "energy_meV_per_magnetic_atom": 44}]}, "measured": ["Measured on CaIrO3 (Cmcm): saturation moment per atom 0.008 μB (polycrystal, 5 K, SQUID magnetometry)."], "structure": {"cell": {"a": 5.583, "c": 12.789}, "sites": [["Ca", "6a", 0, 0, 0.25], ["Ir", "6b", 0, 0, 0], ["O", "18e", 0.4029, 0, 0.25]], "relaxed_in": "r²SCAN", "starting_structure": "a calculated one from the Open Quantum Materials Database"}, "ground_state": {"method": "r²SCAN", "program": "The DFT code, and the DFT code for spin–orbit coupling, in r²SCAN's locally collinear form", "energy_above_hull_meV_per_atom": 81}, "notes_on_the_results": {"notes": ["By their coarse meshes of k-points, the list's energies can be several meV off.", "The polarisation is averaged over about 0.1 eV, and is negative since it favours the minority spin.", "The crystal lies 81 meV per atom above another structure of this formula, a measured one (COD 9010357) in space group Cmcm.", "The pairs that O bridges at over 140° are Ir–O–Ir at 3.86 Å (149°).", "This is the lowest state found from eight collinear starts. The list's distances and energies, per Ir, are from rougher runs with fewer k-points, on the structure relaxed from parallel spins. With the two compared states relaxed and with the full k-points, the best other state of short period (spins opposed in 1/3 of the pairs at 3.86 Å and 2/3 at 5.34 Å) lies 27 meV per Ir higher. An order that turns over less often, as with two layers up and two down, or unevenly, as with one spin in four, lies closer to parallel spins, at +11.3 meV per Ir with the full k-points, but isn't counted as the best other state. The list leaves out further states, from +44 up.", "The Ir ions lie on a symmetry axis and, by a rough count from the net moment, may have their d level partly filled, and no run started from a Jahn–Teller distortion that alternates from ion to ion. So r²SCAN could have missed a gap that needs such a distortion, or an order of the orbitals or charges.", "It is a half-metal, with its gap in the majority spin.", "Spin–orbit coupling takes the ground state's density of states at the Fermi level from 0.32 to 0.25 per eV per atom.", "The run with the coupling was started afresh, and also from larger moments. The starts ended within 0.1 meV per atom of each other, and the first is given.", "With spin–orbit coupling, Ir's spin density can point many ways within each atom, and r²SCAN has no unique form for that. The run with it takes the locally collinear form, which follows the spin's direction at each point. The gap and Ir's spin can depend strongly on that choice, and on the code. The projected form, which is the DFT code's default and takes only the spin along one axis, tends to give narrower gaps, and the multicollinear form wider ones. None is known to be the most accurate.", "The integral of the spin density's size, whatever its direction, is 0.56 μB per formula unit with the coupling and 1.03 without it."]}}